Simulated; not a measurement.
{"material": "amorphous Ta₆₁W₃₉ oxide", "family": "optical oxide films and glasses", "design": {"base": "Ta", "second": "W", "second_percent": 39, "third": null, "third_percent": 0, "fourth": null, "fourth_percent": 0}, "nominal_atomic_percent": {"O": 72.94, "Ta": 16.51, "W": 10.55}, "method": "One cell of this glass, which learned potentials quenched from the melt and DFT then relaxed. One cell's values scatter about the glass's. Springs kept the hot anions from pairing. So fast a quench leaves more disorder than a real glass has, and the composition may really crystallise or unmix. VASP then calculated the cells in r²SCAN+rVV10 at one k-point, without spin. A cell counts as relaxed if no force is over 0.15 eV/Å. A learned potential proposes how the ions follow a strain or a field, and directions in which it slides are pinned. That can leave one cell's modulus a fifth too high. The moduli are Voigt's averages, an upper bound. Neighbours are counted within 1.32 times the cation's usual distance to its three nearest anions, and their means are over the cations. The mean bond length averages each kind of bond's median. The formation energy is from the elements' crystals and molecules, whose runs had their own cutoff and k-meshes, with no correction. The electrons' responses are plain r²SCAN's. The spectrum is of independent electrons on a finer mesh, with the empty bands raised by HSE06's shift. Tauc's line is fitted where α is 30,000 to 200,000 per cm, and no gap is given where it ends well below the cells' lowest transitions. The index is at 633 nm, from ε∞ in a finite field, with that spectrum's dispersion.", "check_against_measurements": {"summary": "Against measurements on dense films and bulk glasses of oxides and oxynitrides, this method's mean error, and its root-mean-square error in a change, were: density 1% low and 5% (45 cases); Young's modulus 18% low and 21% (29 cases); index 1% high and 3% (34 cases); dielectric constant κ 3% low and 37% (76 cases); Tauc gap 13% low and 23% (31 cases, and 1 with no value). Over amorphous materials of all sorts, they were 1% high and 2% for 50 bond lengths, and 1% high and 13% for 53 coordination numbers. No formation energy or thermal conductivity was compared.", "properties": {"density": {"bar": "met", "least_change_taken_as_resolved": "12%"}, "Young's modulus": {"bar": "missed, with an error in a change of 21% (23% among films), against a bar of 11% and 64% for predicting no change", "least_change_taken_as_resolved": "26%"}, "refractive index": {"bar": "missed, with an error in a change of 4.1% among films, against a bar of 3.5% and 19% for predicting no change", "least_change_taken_as_resolved": "7%"}, "dielectric constant κ": {"bar": "missed, with an error in a change of 37% (45% among films), against a bar of 15% and 90% for predicting no change", "least_change_taken_as_resolved": "57%"}, "Tauc gap": {"bar": "missed, with an error in a change of 23%, against a bar of 9% and 39% for predicting no change", "least_change_taken_as_resolved": "26%"}, "mean bond length": {"bar": "missed, with an error in a change of 2.7% among films, against a bar of 2% and 22% for predicting no change", "least_change_taken_as_resolved": "4%"}, "mean coordination number": {"bar": "missed, with an error in a change of 13% (15% among films), against a bar of 10% and 69% for predicting no change", "least_change_taken_as_resolved": "17%"}}}, "atoms_in_the_cell": {"O": 70, "Ta": 16, "W": 10}, "density_g_per_cm3": 6.829, "youngs_modulus_gpa": 73.747, "mean_coordination": 5.385, "mean_bond_length_angstrom": 1.921, "formation_energy_ev_per_atom": -2.686, "bulk_modulus_gpa": 50.508, "shear_modulus_gpa": 29.343, "failures": [], "structure_from_the_learned_potential": {"cubic_cell_side_angstrom": 11.32, "positions_angstrom": {"O": [[8.09, 3.159, 7.942], [7.455, 7.278, 5.225], [11.131, 10.605, 9.559], [8.284, 6.471, 3.05], [10.015, 8.048, 9.309], [10.185, 5.321, 1.207], [1.61, 1.109, 10.71], [0.95, 8.519, 3.59], [1.431, 0.624, 2.035], [5.307, 9.221, 1.137], [4.771, 7.007, 6.066], [6.752, 1.406, 5.485], [0.873, 1.035, 6.985], [9.68, 7.691, 0.428], [5.708, 4.138, 3.136], [6.849, 0.771, 8.574], [11.104, 2.186, 8.793], [10.406, 6.9, 4.859], [1.03, 3.201, 3.716], [0.545, 6.128, 9.357], [2.81, 6.903, 8.076], [9.844, 4.513, 3.9], [2.99, 10.017, 2.895], [7.414, 4.395, 5.331], [6.08, 2.539, 0.934], [1.963, 6.87, 5.614], [5.584, 3.275, 9.379], [7.603, 2.559, 3.196], [2.668, 2.454, 8.687], [1.336, 8.571, 9.895], [1.059, 11.073, 4.586], [1.629, 3.504, 6.26], [9.059, 5.768, 9.974], [0.915, 5.758, 2.793], [3.323, 7.425, 1.946], [5.812, 9.444, 4.033], [11.29, 7.411, 7.252], [4.287, 10.852, 6.136], [2.779, 1.363, 5.19], [7.839, 4.479, 0.887], [3.636, 2.993, 11.212], [9.429, 0.511, 6.843], [3.854, 0.527, 1.045], [10.237, 2.744, 5.876], [8.3, 2.227, 10.65], [7.285, 10.106, 6.168], [1.037, 3.329, 1.102], [2.476, 11.066, 8.272], [7.935, 9.037, 2.418], [5.581, 6.917, 2.72], [9.632, 10.268, 0.319], [10.618, 10.552, 2.71], [5.345, 0.499, 3.468], [9.881, 2.724, 1.805], [3.352, 2.884, 2.56], [10.868, 4.628, 7.751], [10.254, 9.414, 5.656], [4.763, 2.947, 5.061], [3.351, 4.913, 4.967], [2.852, 5.047, 9.918], [9.038, 6.171, 7.03], [4.796, 5.345, 0.678], [0.731, 8.994, 1.076], [1.664, 9.43, 6.257], [8.651, 11.248, 4.022], [3.854, 7.447, 10.621], [7.767, 0.613, 1.45], [4.022, 4.636, 7.648], [6.979, 6.966, 0.371], [1.497, 6.551, 0.26]], "Ta": [[4.574, 10.637, 2.166], [1.515, 7.315, 1.945], [0.926, 0.657, 9.025], [10.827, 9.046, 10.77], [5.837, 11.03, 5.176], [8.098, 2.591, 1.255], [8.84, 5.877, 4.807], [4.842, 3.708, 1.552], [8.849, 10.577, 2.011], [2.277, 1.991, 0.897], [2.322, 11.174, 6.386], [6.895, 7.848, 3.553], [2.725, 3.098, 4.579], [11.127, 4.125, 2.523], [0.493, 8.038, 5.544], [5.059, 7.268, 0.819]], "W": [[0.067, 3.015, 7.088], [1.081, 10.433, 2.977], [3.439, 6.034, 6.43], [7.216, 2.339, 9.158], [8.727, 6.101, 0.397], [2.151, 6.973, 9.813], [10.222, 6.398, 8.361], [3.75, 3.679, 9.257], [6.508, 3.061, 4.56], [8.973, 10.659, 5.707]]}}, "structure_relaxed_by_dft": {"cubic_cell_side_angstrom": 11.249, "positions_angstrom": {"O": [[8.099, 3.05, 7.838], [7.335, 7.21, 5.198], [10.993, 10.569, 9.514], [8.169, 6.359, 3.009], [9.844, 8.032, 9.261], [10.078, 5.223, 1.231], [1.639, 1.12, 10.61], [0.985, 8.472, 3.57], [1.478, 0.646, 2.01], [5.32, 9.176, 1.104], [4.64, 7.083, 6.005], [6.777, 1.374, 5.522], [0.896, 1.035, 6.93], [9.664, 7.602, 0.458], [5.726, 4.128, 3.126], [6.711, 0.739, 8.49], [11.056, 2.225, 8.733], [10.269, 6.949, 4.776], [1.031, 3.111, 3.69], [0.424, 6.076, 9.313], [2.694, 6.844, 7.988], [9.805, 4.479, 3.927], [3.042, 9.974, 2.818], [7.382, 4.347, 5.363], [6.022, 2.47, 0.916], [1.818, 6.677, 5.579], [5.614, 3.312, 9.293], [7.583, 2.531, 3.187], [2.73, 2.425, 8.574], [1.263, 8.524, 9.813], [1.14, 10.995, 4.56], [1.672, 3.536, 6.21], [8.927, 5.727, 9.925], [0.889, 5.68, 2.781], [3.264, 7.381, 1.891], [5.791, 9.451, 3.9], [11.138, 7.419, 7.222], [4.3, 10.72, 6.152], [2.832, 1.354, 5.188], [7.743, 4.394, 0.855], [3.651, 3.003, 11.094], [9.349, 0.493, 6.989], [3.894, 0.582, 1.046], [10.224, 2.629, 5.784], [8.273, 2.117, 10.567], [7.271, 9.983, 6.113], [1.038, 3.33, 1.065], [2.444, 10.941, 8.251], [8.02, 8.944, 2.518], [5.465, 6.869, 2.713], [9.528, 10.205, 0.359], [10.601, 10.572, 2.698], [5.287, 0.596, 3.52], [9.819, 2.613, 1.804], [3.356, 2.919, 2.522], [10.764, 4.629, 7.604], [10.227, 9.437, 5.639], [4.767, 2.946, 5.069], [3.404, 4.914, 4.838], [2.761, 5.015, 9.784], [8.927, 6.138, 6.963], [4.781, 5.332, 0.595], [0.723, 8.976, 1.09], [1.73, 9.311, 6.194], [8.652, 0.039, 4.04], [3.771, 7.43, 10.524], [7.599, 0.547, 1.487], [4.036, 4.651, 7.568], [6.932, 6.941, 0.428], [1.438, 6.493, 0.237]], "Ta": [[4.649, 10.624, 2.159], [1.452, 7.248, 1.932], [0.9, 0.648, 8.955], [10.711, 9.003, 10.716], [5.828, 10.955, 5.165], [8.031, 2.513, 1.221], [8.776, 5.827, 4.812], [4.865, 3.725, 1.542], [8.799, 10.541, 2.083], [2.3, 1.998, 0.877], [2.355, 11.074, 6.357], [6.838, 7.762, 3.518], [2.732, 3.082, 4.549], [11.046, 4.032, 2.515], [0.479, 7.984, 5.526], [4.989, 7.255, 0.818]], "W": [[0.084, 3.01, 7.015], [1.129, 10.36, 2.938], [3.395, 5.98, 6.344], [7.187, 2.285, 9.07], [8.634, 6.048, 0.441], [2.106, 6.933, 9.735], [10.093, 6.38, 8.342], [3.76, 3.67, 9.196], [6.505, 3.013, 4.567], [8.937, 10.664, 5.733]]}}, "run_times": ["melt and quench on the learned potential PET-MAD-S 1.6 (with VASP's single points, to correct its pressure), 6 runs (96 to 100 atoms): 5,541 to 8,319 s each on 4 vCPUs (AMD EPYC, Intel Xeon).", "r²SCAN+rVV10 relaxation in VASP, 6 runs (96 to 100 atoms): 506 to 2,678 s each on 16 vCPUs (AMD EPYC).", "r²SCAN response to a field in VASP, 4 runs (96 to 100 atoms): 1,604 to 3,260 s each on 16 vCPUs (AMD EPYC, Intel Xeon).", "r²SCAN response to a field in VASP (again, by damped steps, as the Born charges had missed their sum rule), 2 runs (96 to 100 atoms): 3,127 to 8,946 s each on 16 vCPUs (AMD EPYC, Intel Xeon).", "r²SCAN+rVV10 force constants in VASP, 4 runs (96 to 100 atoms): 731 to 1,125 s each on 16 vCPUs (AMD EPYC, Intel Xeon).", "r²SCAN+rVV10 elastic constants in VASP, 5 runs (96 to 100 atoms): 639 to 2,250 s each on 16 vCPUs (AMD EPYC, Intel Xeon).", "HSE06 levels in VASP, 4 runs (96 to 100 atoms): 255 to 335 s each on 16 vCPUs (AMD EPYC, Intel Xeon).", "r²SCAN optical spectrum in VASP, 4 runs (96 to 100 atoms): 384 to 876 s each on 16 vCPUs (AMD EPYC, Intel Xeon).", "r²SCAN+rVV10 elastic constants in VASP, with no result: 1,208 s on 16 vCPUs (Intel Xeon)."]}